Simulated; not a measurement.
{"formula": "ZnPd2PtO6", "space_group": "Cmmm", "property": "Seebeck coefficient against doping and temperature", "of": {"carriers": "holes"}, "method": {"name": "Boltzmann equation at a constant relaxation time, on r²SCAN's bands with spin–orbit coupling", "program": "The DFT code and BoltzTraP2 26.3.1", "known_error": "In our tests on six undoped semimetals at 300 K, it had the wrong sign in four, and missed the measured coefficients by 9 to 177 μV/K. In later tests with the DFT code on ScAs and WSi₂, whose bands overlap by over 1 eV, it had the right signs, and missed their small coefficients by up to 7 μV/K. In our tests on 18 doped crystals with gaps under 1 eV in r²SCAN, it missed 76 measured coefficients by 24 μV/K in the median, and nine in ten by under 100."}, "notes": ["Each mass is that of one parabolic band with as many holes and the same conductivity or Seebeck coefficient. Those are of the holes alone, and count the undoped crystal's own among them.", "While one sign of carrier conducts, the coefficient depends on how the relaxation time changes with energy, and not on its length. The second set of values has scattering in proportion to the density of states, which in doped crystals missed measurements by more, nearly always falling short, and sometimes had the wrong sign. Among undoped semimetals it had the measured sign in CoSi, NbP, NbAs, TaAs and ScAs, but on r²SCAN's bands not in Fe₂VAl.", "Doping only moves the Fermi level in the static crystal's bands, which is crude at 10²¹ per cm³. Phonon drag and polarons are left out, and whether the crystal can be so doped or so heated isn't calculated."], "caution": "Some of these results are doubtful; see the notes after them.", "values": {"net_doping_per_cm3": [1e+18, 1e+19, 1e+20, 1e+21], "seebeck_coefficient_microvolt_per_K": {"300 K": [79, 89, 148, 73], "600 K": [77, 79, 97, 99], "900 K": [69, 70, 77, 95]}, "seebeck_coefficient_with_scattering_by_density_of_states_microvolt_per_K": {"300 K": [25, 28, 57, 104], "600 K": [132, 133, 142, 139], "900 K": [170, 170, 171, 146]}, "seebeck_coefficient_by_axis_microvolt_per_K": {"a": {"300 K": [-152, -148, -97, -34], "600 K": [-198, -198, -198, -141], "900 K": [-214, -215, -218, -237]}, "b": {"300 K": [-161, -159, -122, -3], "600 K": [-175, -175, -174, -95], "900 K": [-199, -200, -201, -192]}, "c": {"300 K": [201, 204, 205, 76], "600 K": [163, 164, 167, 107], "900 K": [134, 134, 135, 111]}}, "conductivity_over_relaxation_time_1e18_per_ohm_m_s": {"300 K": [4.3, 4.4, 5.8, 34], "600 K": [13, 13, 14, 35], "900 K": [24, 24, 24, 40]}, "conductivity_over_relaxation_time_by_axis_1e18_per_ohm_m_s": {"a": {"300 K": [2.3, 2.2, 1.7, 1.9], "600 K": [5.3, 5.2, 4.6, 1.9], "900 K": [7.6, 7.5, 6.9, 3.0]}, "b": {"300 K": [2.1, 2.0, 1.5, 1.9], "600 K": [4.3, 4.2, 3.8, 1.8], "900 K": [5.9, 5.8, 5.4, 2.7]}, "c": {"300 K": [8.4, 8.8, 14, 97], "600 K": [30, 30, 34, 100], "900 K": [57, 58, 61, 110]}}, "undoped_seebeck_coefficient_microvolt_per_K": {"300 K": 78, "600 K": 77, "900 K": 69}, "undoped_seebeck_coefficient_with_scattering_by_density_of_states_microvolt_per_K": {"300 K": 25, "600 K": 132, "900 K": 170}, "undoped_seebeck_coefficient_by_axis_microvolt_per_K": {"a": {"300 K": -152, "600 K": -198, "900 K": -214}, "b": {"300 K": -161, "600 K": -175, "900 K": -199}, "c": {"300 K": 201, "600 K": 163, "900 K": 134}}, "undoped_conductivity_over_relaxation_time_1e18_per_ohm_m_s": {"300 K": 4.3, "600 K": 13, "900 K": 24}, "undoped_conductivity_over_relaxation_time_by_axis_1e18_per_ohm_m_s": {"a": {"300 K": 2.3, "600 K": 5.3, "900 K": 7.6}, "b": {"300 K": 2.1, "600 K": 4.3, "900 K": 5.9}, "c": {"300 K": 8.4, "600 K": 30, "900 K": 57}}, "undoped_carriers_of_each_sign_per_cm3": {"300 K": 7e+19, "600 K": 2.6e+20, "900 K": 5.1e+20}, "fermi_level_below_the_valence_band_top_eV": {"300 K": [-0.01, -0.01, 0.01, 0.11], "600 K": [-0.01, -0.01, 0.01, 0.11], "900 K": [0.01, 0.01, 0.02, 0.12]}, "conductivity_mass_in_electron_masses": {"300 K": [0.79, 0.79, 0.79, 0.84], "600 K": [0.83, 0.83, 0.83, 0.85], "900 K": [0.84, 0.84, 0.84, 0.85]}, "seebeck_mass_in_electron_masses": {"300 K": [3.3, 3.3, 3.3, 2.5], "600 K": [2.5, 2.5, 2.5, 2.0], "900 K": [1.9, 1.9, 1.9, 1.6]}, "highest_power_factor_over_relaxation_time_1e10_W_per_m_K2_s": {"300 K": 26, "600 K": 36, "900 K": 36}, "doping_at_that_power_factor_per_cm3": {"300 K": 4e+20, "600 K": 8e+20, "900 K": 1e+21}, "seebeck_coefficient_at_that_power_factor_microvolt_per_K": {"300 K": 129, "600 K": 111, "900 K": 95}, "overlap_of_these_bands_eV": 0.02}, "structure": {"cell": {"a": 7.127, "b": 9.913, "c": 3.132}, "sites": [["Zn", "2a", 0, 0, 0], ["Pd", "4f", 0.25, 0.25, 0.5], ["Pt", "2b", 0.5, 0, 0], ["O", "4j", 0, 0.1492, 0.5], ["O", "8p", 0.2079, 0.3733, 0]], "relaxed_in": "r²SCAN", "starting_structure": "a calculated one from the Open Quantum Materials Database"}, "ground_state": {"method": "r²SCAN", "program": "dft", "energy_above_hull_meV_per_atom": 37, "magnetic_order": "none"}, "notes_on_the_results": {"notes": ["The undoped crystal's own electrons and holes change the coefficient by 10 μV/K or more up to 10²⁰ per cm³ at 300 K, up to 10²¹ at 600 K and up to 10²¹ at 900 K, and the second set's often at heavier doping and lower temperature too. Those values hang on the overlap, and on giving electrons and holes the same relaxation time. r²SCAN can close a real gap.", "The bands have an overlap of 0.02 eV, against a gap or overlap of under 0.05 eV without spin–orbit coupling. A narrow gap or an overlap can change much with the method, and these results with it.", "Within 0.3 eV of their top, the valence bands have maxima at a point near k = (0, 0.31, 0.5) (2 valleys). Here k is in the reciprocal axes of the conventional cell. Valleys with a barrier of under 15 meV between them count as one. Where two bands cross, the interpolation can make the crossing look like a valley.", "The sums count the calculated bands' states within 1.2 eV of the band edges, with BoltzTraP2's limit on the Fermi function's argument (fd._FD_XMAX) set to 60. For the second set, our script finds the mean squared velocity at each energy in bins of 0.005 meV, on up to eight randomly shifted k-meshes.", "BoltzTraP2 interpolated the bands from 549 k-points that symmetry leaves distinct, and misses further points near the edges by about 1 meV. As a check, the sums were repeated with those further points in the interpolation, and on a coarser mesh of the interpolated bands, each time with other random shifts. That changes the given tables of Seebeck coefficients and conductivities by 1% or less, with a coefficient's size taken as at least 86 μV/K and at most 500.", "If the real crystal has a gap, even HSE06 may leave it too narrow or closed, since the structure was relaxed without one, which can move the bonds that set it.", "The undoped values hang on the overlap, and the coefficient above all on the assumption that electrons and holes have the same relaxation time.", "The values without an axis are for grains of all orientations side by side. It can conduct under 5% as well along a and along b as it does at best, so the coefficient there is of little use, and a few carriers of the other sign can set it.", "The highest power factor is sought among the dopings of 10¹⁷ to 10²¹ per cm³ that give the coefficient the carriers' own sign, and leave the Fermi level within 0.5 eV of the overlap. At 900 K it is still rising at one of those limits. At 900 K its coefficient is under 100 μV/K in size, so the carriers' own conduction of heat would leave a poor thermoelectric.", "The remaining notes are on the crystal's structure and ground state.", "The ground state's bands, in r²SCAN, touch or overlap only slightly, and that functional can close a real gap."]}, "run_times": {"this_property": ["r²SCAN+SOC single point with band energies, 4 runs (10 atoms, 432 k-points): from 19 s (bands at 60 k-points) to 45 s (bands at 254 k-points) on 16 vCPUs (Intel Xeon), summing to 2.1 min.", "BoltzTraP2, band interpolation and Boltzmann transport, 3 runs (10 atoms, 5 bands): from 42 s to 69 s (both of those: 549 irreducible k-points) on 4 vCPUs (AMD EPYC), summing to 2.6 min.", "BoltzTraP2, band interpolation and search for valleys (10 atoms, 5 bands, 549 irreducible k-points): 23 s on 4 vCPUs (Intel Xeon).", "Together these used 46 vCPU-minutes."]}}